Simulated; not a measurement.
{"series": "on α-cristobalite SiO₂(101) with 4.9 single silanols per nm²: first RuCp₂ binds at O–H and loses Cp as CpH; and in this step HY replaces the grafted group's Cp with Y, releasing CpH", "what_changes": "the molecule HY", "about": "These values are gathered from the members' own records, and the series may have further members that aren't given here. A pair of members is compared in the methods that have both. The methods disagree on it if two put it in opposite orders, each by more than any stated margin, and it's otherwise too close to tell if one is within that margin. Signs are counted likewise. A percentage is null where the mean size is within the margin. Agreement between methods doesn't show that they're right.", "quantities": [{"quantity": "the barrier from the lowest earlier minimum on the surface to the saddle, in eV", "methods_and_checks": [{"for": ["HCOOH", "H₂", "H₂O"], "about": "Plane-wave PAW DFT on slabs in the DFT code, with no zero-point terms. A learned potential proposed the structures, r²SCAN+rVV10 converged them, and any other method is a single point on those. This sort of step missed our check against measurements. Against 4 measured apparent activation energies, of silanes with silica's OH and of water with Al–CH₃, with zero-point terms added, r²SCAN+rVV10 was off by 0.27 eV on average (31% of their mean size), and too low in 2. On the same structures the error was 0.26 eV (30%) in HSE06-D3(BJ), 0.28 eV (33%) in rev-vdW-DF2, 0.48 eV (56%) in RPBE. Of 5 differences over 0.3 eV between those cases, r²SCAN+rVV10 had the right sign in 3, and was off by 0.45 eV (55%) on average. One reference was measured in supercritical CO₂, and one is our slope through two measured rates. No barrier of a metal precursor, or on a nitride, was checked. As a rough test of energies, one molecule's ligand exchanges in r²SCAN+rVV10 released this share of a whole cycle's measured heat, which includes the film's condensation: 72% for Al₂O₃. RPBE has no dispersion term, so can put a state that dispersion binds, as it does a large adsorbed molecule, far too high. The methods' agreement is therefore also counted without it."}, {"for": ["N₂H₄"], "about": "Plane-wave PAW DFT on slabs in the DFT code, with no zero-point terms. A learned potential proposed the structures, r²SCAN+rVV10 converged them, and any other method is a single point on those. This sort of step missed our check against measurements. Against 4 measured apparent activation energies, of silanes with silica's OH and of water with Al–CH₃, with zero-point terms added, r²SCAN+rVV10 was off by 0.27 eV on average (31% of their mean size), and too low in 2. On the same structures the error was 0.26 eV (30%) in HSE06-D3(BJ), 0.28 eV (33%) in rev-vdW-DF2, 0.48 eV (56%) in RPBE. Of 5 differences over 0.3 eV between those cases, r²SCAN+rVV10 had the right sign in 3, and was off by 0.45 eV (55%) on average. One reference was measured in supercritical CO₂, and one is our slope through two measured rates. No barrier of a metal precursor, or on a nitride, was checked. As a rough test of energies, one molecule's ligand exchanges in r²SCAN+rVV10 released this share of a whole cycle's measured heat, which includes the film's condensation: 72% for Al₂O₃. RPBE has no dispersion term, so can put a state that dispersion binds, as it does a large adsorbed molecule, far too high. The methods' agreement is therefore also counted without it. A value “on a cluster” is a hybrid's on the slab, corrected to the named method on a cluster that is cut from it, and so isn't independent of that hybrid's."}], "members": [{"member": "HCOOH", "note": "Its value was withheld."}, {"member": "H₂", "note": "Its own record lists a doubt.", "r²SCAN+rVV10": 1.45, "HSE06-D3(BJ)": 1.48, "rev-vdW-DF2": 1.42, "RPBE": 1.22, "ωB97M-V": 1.53}, {"member": "H₂O", "note": "Its value was withheld."}, {"member": "N₂H₄", "note": "Its own record lists a doubt. Its largest rise ends at a product far above its lowest.", "r²SCAN+rVV10": 1.29, "CCSD(T) on a cluster": 1.54, "HSE06-D3(BJ)": 1.52, "rev-vdW-DF2": 1.16, "RPBE": 1.16, "ωB97M-V": 1.78}], "agreement": {"margin": 0.03, "all methods but RPBE and CCSD(T) on a cluster": {"on_each_member's_sign": {"agree": 2, "disagree": 0}, "on_each_pair's_order": {"agree": 0, "disagree": 1}}, "all methods": {"on_each_member's_sign": {"agree": 2, "disagree": 0}, "on_each_pair's_order": {"agree": 0, "disagree": 1}}, "HSE06-D3(BJ) against r²SCAN+rVV10": {"on_each_member's_sign": {"agree": 2, "disagree": 0}, "on_each_pair's_order": {"agree": 0, "disagree": 1}, "mean_difference": 0.13, "mean_absolute_difference_as_percent_of_the_mean_size": 9.5, "mean_absolute_difference_in_changes_between_members_as_percent_of_their_mean_size": 125.0}, "rev-vdW-DF2 against r²SCAN+rVV10": {"on_each_member's_sign": {"agree": 2, "disagree": 0}, "on_each_pair's_order": {"agree": 1, "disagree": 0}, "mean_difference": -0.08, "mean_absolute_difference_as_percent_of_the_mean_size": 5.8, "mean_absolute_difference_in_changes_between_members_as_percent_of_their_mean_size": 62.5}, "ωB97M-V against r²SCAN+rVV10": {"on_each_member's_sign": {"agree": 2, "disagree": 0}, "on_each_pair's_order": {"agree": 0, "disagree": 1}, "mean_difference": 0.285, "mean_absolute_difference_as_percent_of_the_mean_size": 20.8, "mean_absolute_difference_in_changes_between_members_as_percent_of_their_mean_size": 256.3}, "RPBE against r²SCAN+rVV10": {"on_each_member's_sign": {"agree": 2, "disagree": 0}, "on_each_pair's_order": {"agree": 1, "disagree": 0}, "mean_difference": -0.18, "mean_absolute_difference_as_percent_of_the_mean_size": 13.1, "mean_absolute_difference_in_changes_between_members_as_percent_of_their_mean_size": 62.5}}}, {"quantity": "the largest rise on the whole way from the reactants to the products, any desorption included, in eV", "methods_and_checks": [{"for": ["HCOOH", "H₂", "H₂O"], "about": "Plane-wave PAW DFT on slabs in the DFT code, with no zero-point terms. A learned potential proposed the structures, r²SCAN+rVV10 converged them, and any other method is a single point on those. This sort of step missed our check against measurements. Against 4 measured apparent activation energies, of silanes with silica's OH and of water with Al–CH₃, with zero-point terms added, r²SCAN+rVV10 was off by 0.27 eV on average (31% of their mean size), and too low in 2. On the same structures the error was 0.26 eV (30%) in HSE06-D3(BJ), 0.28 eV (33%) in rev-vdW-DF2, 0.48 eV (56%) in RPBE. Of 5 differences over 0.3 eV between those cases, r²SCAN+rVV10 had the right sign in 3, and was off by 0.45 eV (55%) on average. One reference was measured in supercritical CO₂, and one is our slope through two measured rates. No barrier of a metal precursor, or on a nitride, was checked. As a rough test of energies, one molecule's ligand exchanges in r²SCAN+rVV10 released this share of a whole cycle's measured heat, which includes the film's condensation: 72% for Al₂O₃. RPBE has no dispersion term, so can put a state that dispersion binds, as it does a large adsorbed molecule, far too high. The methods' agreement is therefore also counted without it."}, {"for": ["N₂H₄"], "about": "Plane-wave PAW DFT on slabs in the DFT code, with no zero-point terms. A learned potential proposed the structures, r²SCAN+rVV10 converged them, and any other method is a single point on those. This sort of step missed our check against measurements. Against 4 measured apparent activation energies, of silanes with silica's OH and of water with Al–CH₃, with zero-point terms added, r²SCAN+rVV10 was off by 0.27 eV on average (31% of their mean size), and too low in 2. On the same structures the error was 0.26 eV (30%) in HSE06-D3(BJ), 0.28 eV (33%) in rev-vdW-DF2, 0.48 eV (56%) in RPBE. Of 5 differences over 0.3 eV between those cases, r²SCAN+rVV10 had the right sign in 3, and was off by 0.45 eV (55%) on average. One reference was measured in supercritical CO₂, and one is our slope through two measured rates. No barrier of a metal precursor, or on a nitride, was checked. As a rough test of energies, one molecule's ligand exchanges in r²SCAN+rVV10 released this share of a whole cycle's measured heat, which includes the film's condensation: 72% for Al₂O₃. RPBE has no dispersion term, so can put a state that dispersion binds, as it does a large adsorbed molecule, far too high. The methods' agreement is therefore also counted without it. A value “on a cluster” is a hybrid's on the slab, corrected to the named method on a cluster that is cut from it, and so isn't independent of that hybrid's."}], "members": [{"member": "HCOOH", "note": "Its value was withheld."}, {"member": "H₂", "note": "Its own record lists a doubt.", "r²SCAN+rVV10": 3.19, "HSE06-D3(BJ)": 3.05, "rev-vdW-DF2": 3.36, "RPBE": 2.52, "ωB97M-V": 3.22}, {"member": "H₂O", "note": "Its own record lists a doubt.", "r²SCAN+rVV10": 3.3, "HSE06-D3(BJ)": 3.29, "rev-vdW-DF2": 3.49, "RPBE": 2.82, "ωB97M-V": 3.31}, {"member": "N₂H₄", "note": "Its own record lists a doubt. Its largest rise ends at a product far above its lowest.", "r²SCAN+rVV10": 4.01, "HSE06-D3(BJ)": 4.01, "rev-vdW-DF2": 4.04, "RPBE": 3.01, "ωB97M-V": 4.27}], "agreement": {"margin": 0.03, "all methods but RPBE": {"on_each_member's_sign": {"agree": 3, "disagree": 0}, "on_each_pair's_order": {"agree": 3, "disagree": 0}}, "all methods": {"on_each_member's_sign": {"agree": 3, "disagree": 0}, "on_each_pair's_order": {"agree": 3, "disagree": 0}}, "HSE06-D3(BJ) against r²SCAN+rVV10": {"on_each_member's_sign": {"agree": 3, "disagree": 0}, "on_each_pair's_order": {"agree": 3, "disagree": 0}, "mean_difference": -0.05, "mean_absolute_difference_as_percent_of_the_mean_size": 1.4, "mean_absolute_difference_in_changes_between_members_as_percent_of_their_mean_size": 17.1}, "rev-vdW-DF2 against r²SCAN+rVV10": {"on_each_member's_sign": {"agree": 3, "disagree": 0}, "on_each_pair's_order": {"agree": 3, "disagree": 0}, "mean_difference": 0.13, "mean_absolute_difference_as_percent_of_the_mean_size": 3.7, "mean_absolute_difference_in_changes_between_members_as_percent_of_their_mean_size": 19.5}, "ωB97M-V against r²SCAN+rVV10": {"on_each_member's_sign": {"agree": 3, "disagree": 0}, "on_each_pair's_order": {"agree": 3, "disagree": 0}, "mean_difference": 0.1, "mean_absolute_difference_as_percent_of_the_mean_size": 2.9, "mean_absolute_difference_in_changes_between_members_as_percent_of_their_mean_size": 30.5}, "RPBE against r²SCAN+rVV10": {"on_each_member's_sign": {"agree": 3, "disagree": 0}, "on_each_pair's_order": {"agree": 3, "disagree": 0}, "mean_difference": -0.717, "mean_absolute_difference_as_percent_of_the_mean_size": 20.5, "mean_absolute_difference_in_changes_between_members_as_percent_of_their_mean_size": 63.4}}}, {"quantity": "the saddle's energy from the gas, in eV", "methods_and_checks": [{"for": ["HCOOH", "H₂", "H₂O"], "about": "Plane-wave PAW DFT on slabs in the DFT code, with no zero-point terms. A learned potential proposed the structures, r²SCAN+rVV10 converged them, and any other method is a single point on those. This sort of step missed our check against measurements. Against 4 measured apparent activation energies, of silanes with silica's OH and of water with Al–CH₃, with zero-point terms added, r²SCAN+rVV10 was off by 0.27 eV on average (31% of their mean size), and too low in 2. On the same structures the error was 0.26 eV (30%) in HSE06-D3(BJ), 0.28 eV (33%) in rev-vdW-DF2, 0.48 eV (56%) in RPBE. Of 5 differences over 0.3 eV between those cases, r²SCAN+rVV10 had the right sign in 3, and was off by 0.45 eV (55%) on average. One reference was measured in supercritical CO₂, and one is our slope through two measured rates. No barrier of a metal precursor, or on a nitride, was checked. As a rough test of energies, one molecule's ligand exchanges in r²SCAN+rVV10 released this share of a whole cycle's measured heat, which includes the film's condensation: 72% for Al₂O₃. RPBE has no dispersion term, so can put a state that dispersion binds, as it does a large adsorbed molecule, far too high. The methods' agreement is therefore also counted without it."}, {"for": ["N₂H₄"], "about": "Plane-wave PAW DFT on slabs in the DFT code, with no zero-point terms. A learned potential proposed the structures, r²SCAN+rVV10 converged them, and any other method is a single point on those. This sort of step missed our check against measurements. Against 4 measured apparent activation energies, of silanes with silica's OH and of water with Al–CH₃, with zero-point terms added, r²SCAN+rVV10 was off by 0.27 eV on average (31% of their mean size), and too low in 2. On the same structures the error was 0.26 eV (30%) in HSE06-D3(BJ), 0.28 eV (33%) in rev-vdW-DF2, 0.48 eV (56%) in RPBE. Of 5 differences over 0.3 eV between those cases, r²SCAN+rVV10 had the right sign in 3, and was off by 0.45 eV (55%) on average. One reference was measured in supercritical CO₂, and one is our slope through two measured rates. No barrier of a metal precursor, or on a nitride, was checked. As a rough test of energies, one molecule's ligand exchanges in r²SCAN+rVV10 released this share of a whole cycle's measured heat, which includes the film's condensation: 72% for Al₂O₃. RPBE has no dispersion term, so can put a state that dispersion binds, as it does a large adsorbed molecule, far too high. The methods' agreement is therefore also counted without it. A value “on a cluster” is a hybrid's on the slab, corrected to the named method on a cluster that is cut from it, and so isn't independent of that hybrid's."}], "members": [{"member": "HCOOH", "note": "Its value was withheld."}, {"member": "H₂", "note": "Its own record lists a doubt.", "r²SCAN+rVV10": 1.03, "HSE06-D3(BJ)": 1.11, "rev-vdW-DF2": 1.06, "RPBE": 1.17, "ωB97M-V": 1.15}, {"member": "H₂O", "note": "Its value was withheld."}, {"member": "N₂H₄", "note": "Its own record lists a doubt. Its largest rise ends at a product far above its lowest.", "r²SCAN+rVV10": -0.31, "HSE06-D3(BJ)": -0.04, "rev-vdW-DF2": -0.41, "RPBE": 0.21, "ωB97M-V": 0.29}], "agreement": {"margin": 0.03, "all methods but RPBE": {"on_each_member's_sign": {"agree": 1, "disagree": 1}, "on_each_pair's_order": {"agree": 1, "disagree": 0}}, "all methods": {"on_each_member's_sign": {"agree": 1, "disagree": 1}, "on_each_pair's_order": {"agree": 1, "disagree": 0}}, "HSE06-D3(BJ) against r²SCAN+rVV10": {"on_each_member's_sign": {"agree": 2, "disagree": 0}, "on_each_pair's_order": {"agree": 1, "disagree": 0}, "mean_difference": 0.175, "mean_absolute_difference_as_percent_of_the_mean_size": 26.1, "mean_absolute_difference_in_changes_between_members_as_percent_of_their_mean_size": 14.2}, "rev-vdW-DF2 against r²SCAN+rVV10": {"on_each_member's_sign": {"agree": 2, "disagree": 0}, "on_each_pair's_order": {"agree": 1, "disagree": 0}, "mean_difference": -0.035, "mean_absolute_difference_as_percent_of_the_mean_size": 9.7, "mean_absolute_difference_in_changes_between_members_as_percent_of_their_mean_size": 9.7}, "ωB97M-V against r²SCAN+rVV10": {"on_each_member's_sign": {"agree": 1, "disagree": 1}, "on_each_pair's_order": {"agree": 1, "disagree": 0}, "mean_difference": 0.36, "mean_absolute_difference_as_percent_of_the_mean_size": 53.7, "mean_absolute_difference_in_changes_between_members_as_percent_of_their_mean_size": 35.8}, "RPBE against r²SCAN+rVV10": {"on_each_member's_sign": {"agree": 1, "disagree": 1}, "on_each_pair's_order": {"agree": 1, "disagree": 0}, "mean_difference": 0.33, "mean_absolute_difference_as_percent_of_the_mean_size": 49.3, "mean_absolute_difference_in_changes_between_members_as_percent_of_their_mean_size": 28.4}}}, {"quantity": "the adsorption energy, in eV", "methods_and_checks": [{"for": ["HCOOH", "H₂", "H₂O"], "about": "Plane-wave PAW DFT on slabs in the DFT code, with no zero-point terms. A learned potential proposed the structures, r²SCAN+rVV10 converged them, and any other method is a single point on those. This sort of step missed our check against measurements. Against 4 measured apparent activation energies, of silanes with silica's OH and of water with Al–CH₃, with zero-point terms added, r²SCAN+rVV10 was off by 0.27 eV on average (31% of their mean size), and too low in 2. On the same structures the error was 0.26 eV (30%) in HSE06-D3(BJ), 0.28 eV (33%) in rev-vdW-DF2, 0.48 eV (56%) in RPBE. Of 5 differences over 0.3 eV between those cases, r²SCAN+rVV10 had the right sign in 3, and was off by 0.45 eV (55%) on average. One reference was measured in supercritical CO₂, and one is our slope through two measured rates. No barrier of a metal precursor, or on a nitride, was checked. As a rough test of energies, one molecule's ligand exchanges in r²SCAN+rVV10 released this share of a whole cycle's measured heat, which includes the film's condensation: 72% for Al₂O₃. RPBE has no dispersion term, so can put a state that dispersion binds, as it does a large adsorbed molecule, far too high. The methods' agreement is therefore also counted without it."}, {"for": ["N₂H₄"], "about": "Plane-wave PAW DFT on slabs in the DFT code, with no zero-point terms. A learned potential proposed the structures, r²SCAN+rVV10 converged them, and any other method is a single point on those. This sort of step missed our check against measurements. Against 4 measured apparent activation energies, of silanes with silica's OH and of water with Al–CH₃, with zero-point terms added, r²SCAN+rVV10 was off by 0.27 eV on average (31% of their mean size), and too low in 2. On the same structures the error was 0.26 eV (30%) in HSE06-D3(BJ), 0.28 eV (33%) in rev-vdW-DF2, 0.48 eV (56%) in RPBE. Of 5 differences over 0.3 eV between those cases, r²SCAN+rVV10 had the right sign in 3, and was off by 0.45 eV (55%) on average. One reference was measured in supercritical CO₂, and one is our slope through two measured rates. No barrier of a metal precursor, or on a nitride, was checked. As a rough test of energies, one molecule's ligand exchanges in r²SCAN+rVV10 released this share of a whole cycle's measured heat, which includes the film's condensation: 72% for Al₂O₃. RPBE has no dispersion term, so can put a state that dispersion binds, as it does a large adsorbed molecule, far too high. The methods' agreement is therefore also counted without it. A value “on a cluster” is a hybrid's on the slab, corrected to the named method on a cluster that is cut from it, and so isn't independent of that hybrid's."}], "members": [{"member": "HCOOH", "note": "Its own record lists a doubt.", "r²SCAN+rVV10": -1.04, "HSE06-D3(BJ)": -0.97, "rev-vdW-DF2": -0.98, "RPBE": -0.44, "ωB97M-V": -0.93}, {"member": "H₂", "note": "Its own record lists a doubt.", "r²SCAN+rVV10": -0.42, "HSE06-D3(BJ)": -0.37, "rev-vdW-DF2": -0.35, "RPBE": -0.05, "ωB97M-V": -0.39}, {"member": "H₂O", "note": "Its own record lists a doubt.", "r²SCAN+rVV10": -0.99, "HSE06-D3(BJ)": -0.95, "rev-vdW-DF2": -0.91, "RPBE": -0.5, "ωB97M-V": -0.94}, {"member": "N₂H₄", "note": "Its own record lists a doubt. Its largest rise ends at a product far above its lowest.", "r²SCAN+rVV10": -1.6, "HSE06-D3(BJ)": -1.56, "rev-vdW-DF2": -1.57, "RPBE": -0.96, "ωB97M-V": -1.48}], "agreement": {"margin": 0.03, "all methods but RPBE": {"on_each_member's_sign": {"agree": 4, "disagree": 0}, "on_each_pair's_order": {"agree": 5, "disagree": 0, "too_close_to_tell": 1}}, "all methods": {"on_each_member's_sign": {"agree": 4, "disagree": 0}, "on_each_pair's_order": {"agree": 5, "disagree": 1}}, "HSE06-D3(BJ) against r²SCAN+rVV10": {"on_each_member's_sign": {"agree": 4, "disagree": 0}, "on_each_pair's_order": {"agree": 5, "disagree": 0, "too_close_to_tell": 1}, "mean_difference": 0.05, "mean_absolute_difference_as_percent_of_the_mean_size": 4.9, "mean_absolute_difference_in_changes_between_members_as_percent_of_their_mean_size": 2.8}, "rev-vdW-DF2 against r²SCAN+rVV10": {"on_each_member's_sign": {"agree": 4, "disagree": 0}, "on_each_pair's_order": {"agree": 6, "disagree": 0}, "mean_difference": 0.06, "mean_absolute_difference_as_percent_of_the_mean_size": 5.9, "mean_absolute_difference_in_changes_between_members_as_percent_of_their_mean_size": 4.5}, "ωB97M-V against r²SCAN+rVV10": {"on_each_member's_sign": {"agree": 4, "disagree": 0}, "on_each_pair's_order": {"agree": 5, "disagree": 0, "too_close_to_tell": 1}, "mean_difference": 0.0775, "mean_absolute_difference_as_percent_of_the_mean_size": 7.7, "mean_absolute_difference_in_changes_between_members_as_percent_of_their_mean_size": 9.2}, "RPBE against r²SCAN+rVV10": {"on_each_member's_sign": {"agree": 4, "disagree": 0}, "on_each_pair's_order": {"agree": 5, "disagree": 1}, "mean_difference": 0.525, "mean_absolute_difference_as_percent_of_the_mean_size": 51.9, "mean_absolute_difference_in_changes_between_members_as_percent_of_their_mean_size": 25.6}}}, {"quantity": "the reaction energy, in eV", "methods_and_checks": [{"for": ["HCOOH", "H₂", "H₂O"], "about": "Plane-wave PAW DFT on slabs in the DFT code, with no zero-point terms. A learned potential proposed the structures, r²SCAN+rVV10 converged them, and any other method is a single point on those. This sort of step missed our check against measurements. Against 4 measured apparent activation energies, of silanes with silica's OH and of water with Al–CH₃, with zero-point terms added, r²SCAN+rVV10 was off by 0.27 eV on average (31% of their mean size), and too low in 2. On the same structures the error was 0.26 eV (30%) in HSE06-D3(BJ), 0.28 eV (33%) in rev-vdW-DF2, 0.48 eV (56%) in RPBE. Of 5 differences over 0.3 eV between those cases, r²SCAN+rVV10 had the right sign in 3, and was off by 0.45 eV (55%) on average. One reference was measured in supercritical CO₂, and one is our slope through two measured rates. No barrier of a metal precursor, or on a nitride, was checked. As a rough test of energies, one molecule's ligand exchanges in r²SCAN+rVV10 released this share of a whole cycle's measured heat, which includes the film's condensation: 72% for Al₂O₃. RPBE has no dispersion term, so can put a state that dispersion binds, as it does a large adsorbed molecule, far too high. The methods' agreement is therefore also counted without it."}, {"for": ["N₂H₄"], "about": "Plane-wave PAW DFT on slabs in the DFT code, with no zero-point terms. A learned potential proposed the structures, r²SCAN+rVV10 converged them, and any other method is a single point on those. This sort of step missed our check against measurements. Against 4 measured apparent activation energies, of silanes with silica's OH and of water with Al–CH₃, with zero-point terms added, r²SCAN+rVV10 was off by 0.27 eV on average (31% of their mean size), and too low in 2. On the same structures the error was 0.26 eV (30%) in HSE06-D3(BJ), 0.28 eV (33%) in rev-vdW-DF2, 0.48 eV (56%) in RPBE. Of 5 differences over 0.3 eV between those cases, r²SCAN+rVV10 had the right sign in 3, and was off by 0.45 eV (55%) on average. One reference was measured in supercritical CO₂, and one is our slope through two measured rates. No barrier of a metal precursor, or on a nitride, was checked. As a rough test of energies, one molecule's ligand exchanges in r²SCAN+rVV10 released this share of a whole cycle's measured heat, which includes the film's condensation: 72% for Al₂O₃. RPBE has no dispersion term, so can put a state that dispersion binds, as it does a large adsorbed molecule, far too high. The methods' agreement is therefore also counted without it. A value “on a cluster” is a hybrid's on the slab, corrected to the named method on a cluster that is cut from it, and so isn't independent of that hybrid's."}], "members": [{"member": "HCOOH", "note": "Its own record lists a doubt.", "r²SCAN+rVV10": 1.62, "HSE06-D3(BJ)": 1.64, "rev-vdW-DF2": 1.96, "RPBE": 1.78, "ωB97M-V": 1.64}, {"member": "H₂", "note": "Its own record lists a doubt.", "r²SCAN+rVV10": 2.68, "HSE06-D3(BJ)": 2.53, "rev-vdW-DF2": 2.99, "RPBE": 2.48, "ωB97M-V": 2.56}, {"member": "H₂O", "note": "Its own record lists a doubt.", "r²SCAN+rVV10": 2.32, "HSE06-D3(BJ)": 2.34, "rev-vdW-DF2": 2.58, "RPBE": 2.32, "ωB97M-V": 2.38}, {"member": "N₂H₄", "note": "Its own record lists a doubt. Its largest rise ends at a product far above its lowest.", "r²SCAN+rVV10": 1.66, "HSE06-D3(BJ)": 1.61, "rev-vdW-DF2": 1.91, "RPBE": 1.72, "ωB97M-V": 1.74}], "agreement": {"margin": 0.03, "all methods but RPBE": {"on_each_member's_sign": {"agree": 4, "disagree": 0}, "on_each_pair's_order": {"agree": 5, "disagree": 1}}, "all methods": {"on_each_member's_sign": {"agree": 4, "disagree": 0}, "on_each_pair's_order": {"agree": 5, "disagree": 1}}, "HSE06-D3(BJ) against r²SCAN+rVV10": {"on_each_member's_sign": {"agree": 4, "disagree": 0}, "on_each_pair's_order": {"agree": 5, "disagree": 0, "too_close_to_tell": 1}, "mean_difference": -0.04, "mean_absolute_difference_as_percent_of_the_mean_size": 2.9, "mean_absolute_difference_in_changes_between_members_as_percent_of_their_mean_size": 15.1}, "rev-vdW-DF2 against r²SCAN+rVV10": {"on_each_member's_sign": {"agree": 4, "disagree": 0}, "on_each_pair's_order": {"agree": 5, "disagree": 1}, "mean_difference": 0.29, "mean_absolute_difference_as_percent_of_the_mean_size": 14.0, "mean_absolute_difference_in_changes_between_members_as_percent_of_their_mean_size": 8.3}, "ωB97M-V against r²SCAN+rVV10": {"on_each_member's_sign": {"agree": 4, "disagree": 0}, "on_each_pair's_order": {"agree": 6, "disagree": 0}, "mean_difference": 0.01, "mean_absolute_difference_as_percent_of_the_mean_size": 3.4, "mean_absolute_difference_in_changes_between_members_as_percent_of_their_mean_size": 16.7}, "RPBE against r²SCAN+rVV10": {"on_each_member's_sign": {"agree": 4, "disagree": 0}, "on_each_pair's_order": {"agree": 5, "disagree": 1}, "mean_difference": 0.005, "mean_absolute_difference_as_percent_of_the_mean_size": 5.1, "mean_absolute_difference_in_changes_between_members_as_percent_of_their_mean_size": 29.7}}}]}